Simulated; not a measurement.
{"fragment": "CO2", "formula": "CO2", "covered_by": "CO*, 9 in the cell, or 7.8 a nm²", "face": "NiSi₂(111)", "about": "Part of a network of reactions for the thermal atomic layer deposition of NiSi2 on itself. The slab was cut from the crystal at rev-vdW-DF2's lattice (a = 5.437 Å), and is 10.9 Å thick, with its lowest 50% of atoms held and Si outermost. In rev-vdW-DF2 it had the lowest surface energy of 18 endings of 9 low-index faces that aren't polar, each in its smallest cell, at chemical potentials midway between those of the film's equilibria with its two neighbouring solids. In rev-vdW-DF2's tests of this slab with Cl, CO and an adatom, a finer k-mesh than the energies' moved an energy of adsorption by up to 0.02 eV (2.5%), a wider cell (where the site was the same) by 0.009 eV (1.1%), and more held layers by 0.01 eV (1.2%), where the percentages are of those energies' mean size.", "method": "Plane-wave PAW DFT in our DFT code. rev-vdW-DF2 made the structures and vibrations, from starts that learned potentials proposed, and r²SCAN+rVV10, optB88-vdW and RPBE are single points on those structures. optB88-vdW is close kin to rev-vdW-DF2, so their agreement shows little. RPBE has no dispersion, so it binds large fragments too weakly, to the slab and to each other. A star marks what is adsorbed. Energies are electronic, with no zero-point energy unless they say so. PET-MAD ran with D3 dispersion. The slab is Ni36Si72, with its lowest 54 atoms held, in a cell of 1.15 nm² by 27.5 Å, with a dipole correction. Its k-mesh is 2×2 shifted for structures and 3×3 shifted for energies, which are extrapolated from a Gaussian smearing of 0.2 eV. Each energy had a search for lower electronic states. rev-vdW-DF2's also tested for a magnet, and the other methods have spin only where it found one. In a bond or a structure the slab's atoms are marked (s) and the layer's (l), and z is from the slab's highest atom under the layer alone. Atoms count as bonded within 1.22 times the sum of their covalent radii plus 0.1 Å, and hollows of different stacking aren't told apart. Wavenumbers are with the slab held still, so by the reduced mass the stretch of a bond to one of its atoms is too low, by up to about half where that atom is much the lighter. The layer is held still too, so the stretch of a heavy atom's bond to one of its light atoms can be several times too low. The layer's copies are spectators, and whatever the equation names is added to them. Every structure has that same count, which stay whole on the slab but are arranged anew, and its energy is taken against the layer alone, as its own search arranged it, which needn't be the lowest way. What is added can squeeze the spectators into the rest of a small cell, which can cost more than on a wide face at this coverage. Only a metal atom that is added, bare or in a complex, may bond to spectators, and not if one of its ligands is their like. Any other bond to one counts as another species, and so as another step. Whether such a layer would form, or last at a process's temperature, isn't tested here.", "the_layer_alone_in_rev-vdW-DF2": {"copies_by_their_bonds": {"C to 1 Si": 5, "C to 1 Ni and 1 Si": 4}}, "known_errors": ["Against 9 binding energies of H, O and small molecules on Ru, Rh and Ir, derived from measurements, the mean absolute error was 0.33 eV (29% of the mean size) in rev-vdW-DF2, 0.49 (43%) in r²SCAN+rVV10, 0.33 (29%) in optB88-vdW and 0.29 (25%) in RPBE. In rev-vdW-DF2, all of them were too strong. RPBE's error is mostly that of NH₃ and two alkanes, which it binds too weakly or not at all. In rev-vdW-DF2, 7 differences between them of over 0.2 eV (0.61 on average) were 25% off, and 100% had the right sign. So rev-vdW-DF2 missed our pass mark (0.2 eV and 25%, with differences under 50% off and 85% right in sign). Trends between faces are barely tested. No measured case had a halogen, a precursor or a large ligand, or was on Mo or a compound.", "That check is of clean faces. Among spectators only two values were checked, water's binding among O on Ru and CO's barrier to burning among O on Rh (with 0.44 of a layer, against the measured 0.5), and the mean absolute error was 0.18 eV (20% of the mean size) in rev-vdW-DF2, 0.33 (37%) in r²SCAN+rVV10, 0.18 (21%) in optB88-vdW and 0.27 (30%) in RPBE. These are too few for a pass.", "A lower arrangement may exist. A fragment that is no step's reactant has seldom had such a start.", "Of 161 random states and tops on covered faces, a search twice as long from another seed found one lower by over 0.1 eV for 29 (18%), by 1.12 eV at most, and only a higher one for 25. It found one for 1 of the 2 that had none.", "In 14 random cases with no spin in the narrower cells, VASP's r²SCAN+rVV10 gave the saddles' heights over their two ends within 0.008 eV of this program's on average (1.0% of their mean size), and 0.04 eV at worst."], "search": "The learned potential PET-MAD relaxed 121 starts, and then 64 changes to the lowest. Some were set aside, as two spectators came within bonding distance (21 starts); it bonded to a spectator (5 starts); a spectator rose out of contact with the slab (1 start). Another learned potential relaxed the lowest again. DFT relaxed 5 of the proposed structures.", "reaction": "CO2(g) → CO2*", "its_energy_eV": {"covered": {"rev-vdW-DF2": -0.83, "r²SCAN+rVV10": -1.04, "optB88-vdW": -0.99, "RPBE": -0.13, "range": "0.91 eV, 122% of their mean size (0.21 eV without RPBE)", "signs": "agree"}, "clean": {"rev-vdW-DF2": -0.27, "r²SCAN+rVV10": -0.36, "optB88-vdW": -0.3, "RPBE": 0.54}}, "rise_from_the_clean_face_eV": {"rev-vdW-DF2": -0.56, "r²SCAN+rVV10": -0.68, "optB88-vdW": -0.69, "RPBE": -0.67, "range": "0.13 eV, 20% of their mean size (0.13 eV without RPBE)", "signs": "agree"}, "in_rev-vdW-DF2": {"bonded": "C to 1 Si; O to 1 Si", "bonded_on_the_clean_face": "O to 1 Si (×2); C to 1 Ni and 1 Si", "bonds_to_the_slab_Å": {"C2–Si(s)": [1.96], "O3–Si(s)": [1.72]}, "own_bonds_Å": {"O1–C2": 1.21, "C2–O3": 1.39}, "bader_charge_e": -1.47, "bader_charges_e": {"O1": -1.1, "C2": 0.92, "O3": -1.29}, "work_function_eV": {"the_layer_alone": 5.31, "with_it": 5.58}, "to_the_nearest_spectators_Å": ["O3–C(l) 2.98", "O3–C(l) 3.09", "O1–O(l) 3.35"], "structure_Å": "O1 0.00 0.00 2.45; C2 -0.53 0.49 1.49; O3 -1.06 1.77 1.54; Si(s) -0.61 -0.30 -0.30; Si(s) -1.87 2.48 0.19; C(l) 1.65 3.00 1.46; C(l) -3.29 3.74 0.67; O(l) 0.65 -3.29 2.61"}, "doubts": ["Some of these results are doubtful; see the notes after them."], "notes_on_the_results": {"doubts": ["CO2*, with the layer, moves an atom of the slab by about 1.04 Å, so it doesn't simply lie on the face as that was cut.", "The layer itself may not last. In rev-vdW-DF2 a structure of it in which two copies came within bonding distance lay 0.56 eV lower, and was set aside."]}, "run_times": ["a search for a fragment's layers with the learned potential PET-MAD (144 atoms): 4,482 s on 16 vCPUs (AMD EPYC).", "anneals by molecular dynamics, and relaxations with a learned potential, and not DFT (126 atoms): 130 s on one shared H100.", "relaxations with a learned potential, and not DFT, 2 runs (126 to 129 atoms): 2 s each on one shared H100.", "rev-vdW-DF2 relaxation of a slab in our DFT code, 10 runs (126 to 129 atoms): 89 to 541 s each on 16 vCPUs (AMD EPYC, Intel Xeon).", "rev-vdW-DF2 single point on a slab in our DFT code, with a search for lower electronic states, 3 runs (126 to 129 atoms): 56 to 514 s each on 16 vCPUs (AMD EPYC, Intel Xeon).", "a search for a fragment's poses with the learned potential PET-MAD (111 atoms): 896 s on 16 vCPUs (AMD EPYC).", "a search for a fragment's poses among spectators with the learned potential PET-MAD (129 atoms): 1,135 s on 16 vCPUs (AMD EPYC).", "r²SCAN+rVV10 single point on a slab in our DFT code, with a search for lower electronic states, 2 runs (126 to 129 atoms): 255 to 286 s each on 16 vCPUs (AMD EPYC, Intel Xeon).", "optB88-vdW single point on a slab in our DFT code, with a search for lower electronic states, 2 runs (126 to 129 atoms): 60 to 97 s each on 16 vCPUs (AMD EPYC).", "RPBE single point on a slab in our DFT code, with a search for lower electronic states, 2 runs (126 to 129 atoms): 58 to 78 s each on 16 vCPUs (AMD EPYC).", "rev-vdW-DF2 force constants of an adsorbate by finite differences in our DFT code (129 atoms): 426 s on 16 vCPUs (AMD EPYC)."]}